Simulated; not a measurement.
{"formula": "Li2SiO3", "space_group": "Cmc2_1", "property": "dielectric response", "method": {"name": "r²SCAN perturbation theory, at 0 K", "program": "dft", "known_error": "In our tests against measurements, in r²SCAN, electronic permittivities of main-group and closed-shell compounds were typically 4% too high (65 crystals), and static ones under 20 were 4% off (85, mostly measured at room temperature)."}, "notes": ["The indices and the reflectance, at normal incidence, hold well below the gap and above the vibrations, and the polarisability is by Clausius and Mossotti's relation. A single permittivity is a mean over directions, and the single index and the reflectance follow from the mean electronic permittivity. The principal indices are listed lowest first, and the birefringence is their spread.", "Tensors have x along a and y in the plane of a and b, and a Born tensor is that of the atom at its site's listed position, with a row for each direction of the field. An element's sites are numbered in the structure's order.", "The listed frequencies are harmonic, at Γ and transverse, with each degenerate set given once. Stability away from Γ wasn't calculated.", "The static permittivity is for a cell that keeps its shape, so it leaves out any part from a piezoelectric strain.", "The remaining notes are on the crystal's structure and ground state.", "The gap in r²SCAN is typically 20 to 30% too narrow, by our tests."], "structure": {"cell": {"a": 9.353, "b": 5.364, "c": 4.665}, "sites": [["Li", "8b", 0.1741, 0.1562, 0], ["Si", "4a", 0, 0.3281, 0.4959], ["O", "4a", 0, 0.3845, 0.8503], ["O", "8b", 0.1452, 0.1901, 0.4128]], "relaxed_in": "r²SCAN", "starting_structure": "a measured one from the Crystallography Open Database"}, "values": {"static_permittivity": 6.05, "electronic_permittivity": 2.56, "ionic_permittivity": 3.49, "refractive_index": 1.6, "principal_refractive_indices": [1.592, 1.594, 1.615], "birefringence": 0.023, "reflectance_below_the_gap": 0.053, "electronic_polarisability_Å3_per_formula_unit": 4.78, "static_permittivity_tensor": [[5.37, 0, 0], [0, 5.52, 0], [0, 0, 7.27]], "electronic_permittivity_tensor": [[2.54, 0, 0], [0, 2.54, 0], [0, 0, 2.61]], "born_charges_e": [{"site": "Li", "mean": 1.03, "tensor": [[1.05, 0.06, -0.02], [-0.04, 1.02, 0.01], [0.01, -0.02, 1.04]]}, {"site": "Si", "mean": 2.97, "tensor": [[2.79, 0, 0], [0, 2.95, 0.19], [0, -0.17, 3.17]]}, {"site": "O1", "mean": -1.76, "tensor": [[-1.15, 0, 0], [0, -1.85, -0.49], [0, -0.56, -2.29]]}, {"site": "O2", "mean": -1.64, "tensor": [[-1.87, 0.2, 0.11], [0.31, -1.56, -0.1], [0.1, -0.03, -1.48]]}], "infrared_active_frequencies_cm-1": [232, 250, 312, 328, 351, 360, 367, 375, 409, 423, 438, 448, 499, 506, 513, 523, 556, 583, 605, 729, 845, 902, 921, 978, 1035], "permittivity_that_each_adds": [0.03, 0.07, 0.52, 0.01, 0.0, 0.21, 0.38, 0.0, 0.28, 0.3, 0.05, 0.36, 0.13, 0.07, 0.32, 0.09, 0.01, 0.01, 0.08, 0.07, 0.16, 0.01, 0.16, 0.02, 0.16], "other_optical_frequencies_cm-1": [210, 237, 338, 363, 407, 444, 529, 1035], "highest_polar_longitudinal_frequency_cm-1": 1147}, "measured": ["Measured: refractive index 1.61 (at 589 nm, greatest principal value).", "Measured: refractive index 1.604 (greatest principal value).", "Measured: static permittivity 6.7 (1 kHz to 10 MHz)."], "ground_state": {"method": "r²SCAN", "program": "dft", "energy_above_hull_meV_per_atom": 0, "magnetic_order": "none"}, "notes_on_the_results": {"notes": ["Of the 3.49 that the ions add to the mean permittivity, 0.52 comes from the vibration at 312 cm⁻¹ (kinetic energy 82% Li and 10% O), 0.38 from that at 367 cm⁻¹ (87% Li and 13% O) and 0.36 from that at 448 cm⁻¹ (67% Li and 33% O). The polar vibrations' mean frequency, weighted by what each adds and taken over inverse squares, is 427 cm⁻¹. That leaves out those under 312 cm⁻¹, which together add only 0.09.", "The lowest optical vibration's kinetic energy is 65% O, 22% Si and 14% Li, and the highest one's 54% O and 46% Si."]}, "run_times": {"this_property": ["r²SCAN DFPT Γ-point phonons, permittivity and Born charges with their ground state (12 atoms, 96 k-points, further k-points of its own for the field's response): 29 s on 4 vCPUs (AMD EPYC 9R45)."]}}